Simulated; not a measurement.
{"formula": "Ca3NpHf2N6", "space_group": "C2/m", "property": "orbital make-up of the electronic states", "method": {"name": "r²SCAN, with Löwdin's projections of the states", "program": "our DFT code", "known_error": "In our tests on 61 crystals, our DFT code and VASP agreed within 0.05 eV on a centre and 1 point on a share nine times in ten, but another choice of orbitals often changes a share by 10 to 60% of itself, and typically moves a centre by 0.1 eV, or by 0.3 for an early metal's d and 0.7 for a metal's p."}, "notes": ["Our DFT code projects the states on free atoms' orbitals, made orthogonal by Löwdin's method, and our own script averages over energy, so counts and shares are approximate.", "A shell's centre is the mean energy of the middle 80% of its filled states, over all its element's atoms, and its marks are the means around their 10% and 90% points. Its count includes its share of the bonds, so a formally empty shell has one too.", "What a shell has below the lowest energy that is counted, as in the 2s bands of N, O and F, is left out, so its count can be short.", "Energies are from the Fermi level, and states are counted down to −12 eV. A shell may have gaps between its marks, so its centre is a mean and needn't be a level. Weight in a distant band can pull a mark far out, and the centre too.", "In reality the 5f states of Np are much changed by spin–orbit coupling and by correlation, which are left out, so their figures are only a rough guide.", "Densities of states are of both spins, and are converged to about 5%, except beside narrow peaks and in dips. Those at the Fermi level are averaged over about 0.1 eV, so beside a steep edge they take in its tail.", "The rest of the states lies in shells that aren't named, such as most elements' outer s, or in no orbital, as between the atoms. Most metals' empty p shells aren't projected on, so their neighbours' counts and shares take in part of that weight.", "The empty d shell of Ca is projected on for the shares, and not for the counts.", "The d shells of Ca and Np are wide enough to take in part of the neighbours' states, so their weight in the filled states and at the Fermi level can be too high.", "These states are calculated without spin–orbit coupling, which would split Hf 5d.", "The remaining notes are on the crystal's structure and ground state.", "A partly filled 5f shell has several states in r²SCAN, and a calculation can end in one that is up to 0.1 eV per atom above the lowest, with another gap and another ranking of the magnetic orders. In our tests, r²SCAN's volumes for metals with moments on uranium, plutonium or americium ran from 6% too small to 15% too large.", "The ground state's moments on neptunium are the spins alone, without the orbital moments that spin–orbit coupling brings. The real moments on neptunium, and their order, may be quite different, and in many such metals they vanish.", "DFT can miss strong correlation in the 5f bands of neptunium, so the real states at the Fermi level may be quite different.", "r²SCAN can give a metal moments that are too large, or that the real one lacks, and can choose the wrong order."], "caution": "The crystal's structure or ground state is in some doubt; see the notes after the results.", "values": {"filled_shells": {"Np 6d": {"electrons_per_atom": 1.8, "centre_eV": -3.91, "lower_mark_eV": -5.3, "upper_mark_eV": -2.3}, "Np 5f": {"electrons_per_atom": 3.8, "centre_eV": -1.31, "lower_mark_eV": -3.4, "upper_mark_eV": -0.4}, "Hf 5d": {"electrons_per_atom": 2.0, "centre_eV": -3.98, "lower_mark_eV": -5.3, "upper_mark_eV": -2.6}, "N 2p": {"electrons_per_atom": 4.3, "centre_eV": -3.4, "lower_mark_eV": -4.9, "upper_mark_eV": -2.1}}, "states_at_the_fermi_level_per_eV_per_atom": 0.087, "mean_states_per_eV_per_atom_in_ranges_from_the_fermi_level": {"−1.5 to 0 eV": 0.17, "−0.3 to 0 eV": 0.081, "0 to 0.3 eV": 0.09, "0 to 1.5 eV": 0.35}, "shares_at_the_fermi_level_percent": {"Np 5f": 46, "Ca 3d": 21, "Hf 5d": 16, "N 2p": 10, "Np 6d": 6, "the rest": 2}, "states_at_the_fermi_level_per_eV_per_atom_of_its_element": {"Ca 3d": 0.072, "Np 6d": 0.061, "Np 5f": 0.48, "Hf 5d": 0.084, "N 2p": 0.018}}, "structure": {"cell": {"a": 14.797, "b": 3.355, "c": 6.845, "beta": 104.42}, "sites": [["Ca", "2a", 0, 0, 0], ["Ca", "4i", 0.331, 0, 0.6678], ["Np", "2c", 0, 0, 0.5], ["Hf", "4i", 0.3305, 0, 0.1591], ["N", "4i", 0.1628, 0, 0.6132], ["N", "4i", 0.176, 0, 0.0654], ["N", "4i", 0.4869, 0, 0.257]], "relaxed_in": "r²SCAN", "starting_structure": "a calculated one from the Alexandria database"}, "ground_state": {"method": "r²SCAN", "program": "our DFT code", "energy_above_hull_meV_per_atom": 18, "magnetic_order": "antiferromagnetic", "kind_of_order_is_decided_in_this_method": false}, "notes_on_the_results": {"notes": ["Within 1.5 eV of the Fermi level the density of states, per eV and atom and averaged over about 0.1 eV, is highest (0.72) at −0.70 eV. It stays above half of that from −0.78 to −0.58 eV. Unaveraged, it is under 0.002, as in a gap or a very light band, from about −1.62 to −1.02 eV.", "The remaining notes are on the crystal's structure and ground state.", "The magnetic order is undecided, since the lowest states are too close to rank with confidence.", "The ground state's bands, in r²SCAN, touch or overlap only slightly, and that functional can close a real gap."]}, "run_times": {"this_property": ["Our DFT code, r²SCAN single point with density of states, 2 runs (24 atoms, 363 k-points, 2,000-point k-mesh for the density of states, spin-polarised): 8.3 to 8.9 min each on 16 vCPUs (Intel Xeon).", "Of these, the runs added for the analysis of the shells (methods run: r²SCAN) used 2.4 vCPU-hours.", "Of these, the runs added for the analysis of the Fermi level (methods run: r²SCAN) used 2.2 vCPU-hours.", "A calculation may also rest on runs that weren't added for it."]}}